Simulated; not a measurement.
{"formula": "Ti3Au2Ga", "space_group": "P4/mmm", "property": "a calculation that gave no result", "of": {"calculation": "magnetocrystalline anisotropy", "settings": {"functional": "r2SCAN", "self-consistent": false}}, "method": {"name": "magnetocrystalline anisotropy, for the crystal as relaxed in r²SCAN", "program": "dft"}, "notes": ["The remaining notes are on the crystal's structure and ground state.", "r²SCAN can give a metal moments that are too large, or that the real one lacks, and can choose the wrong order."], "caution": "The crystal's structure or ground state is in some doubt; see the notes after the results.", "structure": {"cell": {"a": 2.898, "c": 11.777}, "sites": [["Ti", "1a", 0, 0, 0], ["Ti", "2g", 0, 0, 0.3393], ["Au", "2h", 0.5, 0.5, 0.1691], ["Ga", "1d", 0.5, 0.5, 0.5]], "relaxed_in": "r²SCAN", "starting_structure": "a calculated one from the Alexandria database"}, "ground_state": {"method": "r²SCAN", "program": "dft", "energy_above_hull_meV_per_atom": 31, "magnetic_order": "ferrimagnetic", "kind_of_order_is_decided_in_this_method": false}, "notes_on_the_results": {"notes": ["The anisotropy is not settled, since the spins' response to spin–orbit coupling could not be solved.", "The remaining notes are on the crystal's structure and ground state.", "The magnetic order is undecided, since the lowest states are too close to rank with confidence."]}, "run_times": {"this_calculation": ["r²SCAN single point with force-theorem magnetic anisotropy, stopped by an error (6 atoms, 400 k-points, spin-polarised): 29 s on 16 vCPUs (AMD EPYC)."]}}